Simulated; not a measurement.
{"formula": "LaGaSb2", "space_group": "P6/mmm", "property": "optical response and colour of a metal", "method": {"name": "r²SCAN+rVV10", "program": "dft", "known_error": "In our tests on 21 metals, its reflectance near 633 nm missed the measured one by 4 percentage points in the median, but by 19 to 28 in copper, TiN and AuAl₂, and in an earlier test by 38 in VN."}, "notes": ["The spectrum is that of independent particles, without local fields or spin–orbit coupling. The free electrons' damping isn't calculated, but taken as 0.1 eV. The transitions between bands are smeared by 0.1 eV, and their lifetimes, which would smooth peaks and dips, are left out.", "A reflectance is a flat surface's at normal incidence, and the colour is that of its mirror reflection in daylight. They and ε are means over polarisations. The film is free-standing and has that mean ε, and the sunlight is AM1.5G. The sphere is far smaller than the wavelength, and a value for a range is a mean over photon energy. The dip is the lowest clear local minimum from 390 to 750 nm, and its place is only rough.", "r²SCAN+rVV10 misplaces the f levels of La, so the transitions from or to them are unreliable.", "The lowest plasmon is taken as the first energy at which ε₁ rises through zero with an ε₂ under 2, or under 5 if that zero is sharp. The strongest peak of energy loss can lie far higher. Over 8 eV ε₁ often grazes zero, so the plasmon can be many eV wide, and another zero could have counted. Its energy hasn't been tested against measurement."], "structure": {"cell": {"a": 13.395, "c": 4.217}, "sites": [["La", "6l", 0.2263, 0.4526, 0], ["Ga", "6j", 0.1839, 0, 0], ["Sb", "1b", 0, 0, 0.5], ["Sb", "2d", "1/3", "2/3", 0.5], ["Sb", "3f", 0.5, 0, 0], ["Sb", "6k", 0.329, 0, 0.5]], "relaxed_in": "r²SCAN+rVV10", "starting_structure": "a guess, made by putting other elements into another crystal's structure, and relaxing or resizing it with learned potentials"}, "values": {"unscreened_plasma_energy_of_free_electrons_eV": 3.32, "least_unscreened_plasma_energy_over_polarisations_eV": 2.28, "polarisation_of_plasmon_and_onset": "along c", "lowest_plasmon_eV": 13.96, "interband_onset_eV": null, "reflectance_percent": {"450 nm": 44, "550 nm": 53, "633 nm": 53, "650 nm": 54}, "permittivity_at_633_nm": {"ε1": -1.6, "ε2": 17}, "dip_in_reflectance": {"wavelength_nm": 460, "reflectance_percent": 44}, "interband_ε2": {"0.5 eV": 94, "0.75 eV": 45, "1 eV": 33, "1.25 eV": 24, "1.5 eV": 22, "2 eV": 17, "3 eV": 16, "5 eV": 8.2}, "plasmonic_quality_−ε1/ε2_at_633_nm": 0.1, "colour_CIELAB": {"L*": 77, "a*": -2, "b*": 7, "C*": 7}, "sunlight_absorbed_by_an_opaque_piece_percent": 41, "daylight_through_a_10_nm_film_percent": 28, "width_of_hyperbolic_range_eV": 0.0, "absorption_of_a_small_sphere_in_water_um2_per_um3": {"400 to 700 nm": 16, "700 to 1350 nm": 5.0}, "mean_interband_ε2_from_800_to_2500_nm": 38}, "ground_state": {"method": "r²SCAN+rVV10", "program": "dft", "energy_above_hull_meV_per_atom": 37, "magnetic_order": "none"}, "notes_on_the_results": {"notes": ["The free electrons' plasma energy is 3.32 eV (2.3 across c and 4.8 along c). The plasmon is given for light polarised along c, where the crystal conducts best. That polarisation's ε₁ first rises through zero at 2.92 eV, but with an ε₂ of 14 that is too damped to count as a plasmon. The lowest zero that is sharp, or has little loss, is the plasmon at 13.96 eV.", "Up to 8 eV, the mean ε₂ of the transitions between bands has a local peak of 17 at 3.2 eV. For light polarised along c, the ε₂ of the transitions between bands is already over 1 at 0.3 eV, the lowest energy that is looked at, so no onset is given. A clear window, in which it stays under 1 just above the plasmon, is looked for only where the plasmon lies under 5 eV.", "At 633 nm, by axis, ε is 0.16 + 18i across c and −5.2 + 16i along c. Depending on the polarisation, it reflects 51% across c and 57% along c, a contrast of 6 points.", "The absorption of a small sphere of it in water has no strong, clear peak between 0.5 and 5 eV, but rises to 69 μm² per μm³ by 5 eV. The sphere's plasmon needs ε₁ near −3.5 and a small ε₂.", "From 1.93 eV to 2.91 eV, ε₁ is negative for one polarisation and positive for another, and that is the widest of several such stretches. But to count as hyperbolic it has to be larger in size than ε₂ in both, and no such range is 0.05 eV wide. Within that stretch it comes nearest at 2.61 eV, where ε is 3.2 + 13i across c and −2.7 + 11i along c."]}, "run_times": {"this_property": ["r²SCAN+rVV10 single point with independent-particle optics (24 atoms, 160 k-points, 414 bands, k·p interpolation between the k-points): 4.3 min on 16 vCPUs (Intel Xeon)."]}}